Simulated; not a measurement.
{"series": "Splitting the dimer of M(NMe2), in the gas", "what_changes": "the central atom, M", "about": "These values are gathered from the members' own records, and the series may have further members that aren't given here. A pair of members is compared in the methods that have both. The methods disagree on it if two put it in opposite orders, each by more than any stated margin, and it's otherwise too close to tell if one is within that margin. Signs are counted likewise. A percentage is null where the mean size is within the margin. Agreement between methods doesn't show that they're right.", "quantities": [{"quantity": "the reaction's enthalpy at 298 K, in kJ/mol", "methods_and_checks": ["Single points, in Gaussian bases, on PBE0-D3(BJ) structures, with shared vibrational and spin–orbit terms. CCSD(T) is in a triple-zeta basis, with MP2's correction to quadruple zeta. A member may never have been made. The check that follows covers only the members that are marked as within it. On 20 measured enthalpies of splitting dimers (halides of Li, Na, K, Al, Ga, In, Sn and Fe, and Al2Me6), ωB97M-V is off by a mean of 5 kJ/mol (3.1%), and passes the marks that were set beforehand."], "members": [{"member": "Li(NMe2)", "note": "The dimer is bridged by 2 NMe2.", "ωB97M-V": 229.9, "PBE0-D3(BJ)": 237.3, "r²SCAN-D4": 224.2, "ωB97M(2)": 230.4, "CCSD(T)": 232.9}, {"member": "Cu(NMe2)", "note": "The dimer is bridged by 2 NMe2.", "ωB97M-V": 246.4, "PBE0-D3(BJ)": 238.9, "r²SCAN-D4": 244.1, "ωB97M(2)": 271.0, "CCSD(T)": 268.7}, {"member": "Ag(NMe2)", "note": "The dimer is bridged by 2 NMe2.", "ωB97M-V": 203.1, "PBE0-D3(BJ)": 183.8, "r²SCAN-D4": 181.9, "ωB97M(2)": 208.0, "CCSD(T)": 199.2}, {"member": "Ga(NMe2)", "note": "The dimer is bridged by 2 NMe2.", "ωB97M-V": 82.7, "PBE0-D3(BJ)": 83.0, "r²SCAN-D4": 86.4, "ωB97M(2)": 85.0, "CCSD(T)": 89.2}, {"member": "In(NMe2)", "note": "The dimer is bridged by 2 NMe2.", "ωB97M-V": 115.6, "PBE0-D3(BJ)": 109.1, "r²SCAN-D4": 114.7, "ωB97M(2)": 117.0, "CCSD(T)": 120.2}], "agreement": {"margin": 4.0, "all methods": {"on_each_member's_sign": {"agree": 5, "disagree": 0}, "on_each_pair's_order": {"agree": 9, "disagree": 0, "too_close_to_tell": 1}}, "PBE0-D3(BJ) against ωB97M-V": {"on_each_member's_sign": {"agree": 5, "disagree": 0}, "on_each_pair's_order": {"agree": 9, "disagree": 0, "too_close_to_tell": 1}, "mean_difference": -5.12, "mean_absolute_difference_as_percent_of_the_mean_size": 4.7, "mean_absolute_difference_in_changes_between_members_as_percent_of_their_mean_size": 13.9}, "r²SCAN-D4 against ωB97M-V": {"on_each_member's_sign": {"agree": 5, "disagree": 0}, "on_each_pair's_order": {"agree": 10, "disagree": 0}, "mean_difference": -5.28, "mean_absolute_difference_as_percent_of_the_mean_size": 3.9, "mean_absolute_difference_in_changes_between_members_as_percent_of_their_mean_size": 12.4}, "ωB97M(2) against ωB97M-V": {"on_each_member's_sign": {"agree": 5, "disagree": 0}, "on_each_pair's_order": {"agree": 10, "disagree": 0}, "mean_difference": 6.74, "mean_absolute_difference_as_percent_of_the_mean_size": 3.8, "mean_absolute_difference_in_changes_between_members_as_percent_of_their_mean_size": 11.7}, "CCSD(T) against ωB97M-V": {"on_each_member's_sign": {"agree": 5, "disagree": 0}, "on_each_pair's_order": {"agree": 10, "disagree": 0}, "mean_difference": 6.5, "mean_absolute_difference_as_percent_of_the_mean_size": 4.6, "mean_absolute_difference_in_changes_between_members_as_percent_of_their_mean_size": 12.7}}}]}